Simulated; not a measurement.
{"formula": "Tl3(CO3)F", "space_group": "P6_3/m", "property": "lattice thermal conductivity", "of": {"temperature_K": 300}, "method": {"name": "harmonic phonons by finite displacements in r²SCAN", "program": "Our DFT code for the forces and phonopy 4.13 for the interpolation, with our own scripts for the force constants and sums", "known_error": "In our tests of r²SCAN, 11 of 136 crystals with a measured structure had an imaginary mode, and in 7 crystals whose lowest mode was at 20i to 73i cm⁻¹, VASP's lay within 9 cm⁻¹ of it."}, "notes": ["The vibrations are calculated without spin–orbit coupling, which can shift them with such heavy atoms.", "The remaining notes are on the crystal's structure and ground state.", "The gap in r²SCAN is typically 20 to 30% too narrow, by our tests.", "With spin–orbit coupling a gap in r²SCAN is usually too narrow, so it needn't be nearer the real one than the gap without."], "caution": "Some of these results are doubtful; see the notes after them.", "values": {"conductivity_W_per_m_K": null}, "structure": {"cell": {"a": 7.516, "c": 6.011}, "sites": [["Tl", "6h", 0.3367, 0.0848, 0.25], ["C", "2c", "1/3", "2/3", 0.25], ["O", "6h", 0.1732, 0.6879, 0.25], ["F", "2b", 0, 0, 0]], "relaxed_in": "r²SCAN", "starting_structure": "a calculated one from the Materials Project"}, "ground_state": {"method": "r²SCAN", "program": "our DFT code", "energy_above_hull_meV_per_atom": 6, "magnetic_order": "none"}, "notes_on_the_results": {"notes": ["No conductivity was calculated, since the Boltzmann equation needs every phonon to be real.", "There are imaginary modes at 2 of the 4 wavevectors that were calculated. The lowest calculated mode is 70i cm⁻¹ at M. It has 81% of its kinetic energy on O and 17% on F, and moves the atoms mostly along c. O moves furthest. So the crystal would distort at 0 K, unless zero-point motion prevents it. Heat can make such a structure stable, which harmonic phonons can't show.", "The remaining notes are on the crystal's structure and ground state.", "The crystal's relaxation began in space group P2_1/m with 16 atoms in the primitive cell, and ended within 0.03 Å of the higher symmetry of space group P6_3/m."]}, "run_times": {"this_property": ["Our DFT code, r²SCAN single point (16 atoms, 72 k-points): 16 s on 4 vCPUs (AMD EPYC).", "Our DFT code, r²SCAN single point, 45 runs: from 8 s (16 atoms, 72 k-points) to 25 s (32 atoms, 36 k-points) on 16 vCPUs (AMD EPYC), summing to 13 min.", "Our DFT code, r²SCAN DFPT permittivity and Born charges with their ground state (16 atoms, 36 k-points, further k-points of its own for the field's response): 34 s on 16 vCPUs (Intel Xeon).", "phonopy, phonon spectrum and thermal properties from given force constants (16 atoms): 5 s on 4 vCPUs (AMD EPYC).", "phonopy, phonon density of states from given force constants (16 atoms): 4 s on 4 vCPUs (AMD EPYC).", "Together these used 3.5 vCPU-hours."]}}